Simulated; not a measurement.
{"formula": "Co2Ta2O7", "space_group": "C2/m", "property": "electronic permittivity and Born charges", "method": {"name": "HSE06 perturbation theory, with the ions held, on the structure from r²SCAN+U (U = 2.3 eV on Co), in its magnetic order", "program": "dft", "known_error": "In our tests of HSE06 on 15 magnetic insulators, beside four in which it gave no value or didn't finish, the electronic permittivity was typically 6% from the measured one, and no crystal's mean error was much over 10%, except in two compounds of Eu, whose values were 20 and 51% too high."}, "notes": ["The indices and the reflectance, at normal incidence, hold well below the gap and above the vibrations, and the polarisability is by Clausius and Mossotti's relation. A single permittivity is a mean over directions, and the single index and the reflectance follow from the mean electronic permittivity. The principal indices are listed lowest first, and the birefringence is their spread.", "Tensors have x along a and y in the plane of a and b, and a Born tensor is that of the atom at its site's listed position, with a row for each direction of the field. An element's sites are numbered in the structure's order.", "The values leave out spin–orbit coupling.", "The remaining notes are on the crystal's structure and ground state.", "In our tests on oxides, the gap in r²SCAN with a U missed measured ones by 0.5 eV on average, and was about as often too wide as too narrow.", "r²SCAN+U can choose the wrong magnetic order, or give one to a crystal that really has none."], "caution": "Some of these results are doubtful; see the notes after them.", "structure": {"cell": {"a": 6.596, "b": 8.561, "c": 5.31, "beta": 100.41}, "sites": [["Co", "4g", 0, 0.3097, 0], ["Ta", "4i", 0.2579, 0, 0.3972], ["O", "2c", 0, 0, 0.5], ["O", "4i", 0.4403, 0, 0.7265], ["O", "8j", 0.2265, 0.1825, 0.2106]], "relaxed_in": "r²SCAN+U (U = 2.3 eV on Co)", "starting_structure": "a guess, made by putting other elements into a known structure and scaling its cell"}, "values": {"electronic_permittivity": 3.79, "refractive_index": 1.95, "principal_refractive_indices": [1.922, 1.937, 1.98], "birefringence": 0.058, "reflectance_below_the_gap": 0.103, "electronic_polarisability_Å3_per_formula_unit": 17.0, "electronic_permittivity_tensor": [[3.92, 0, 0.01], [0, 3.75, 0], [0.01, 0, 3.7]], "born_charges_e": [{"site": "Co", "mean": 2.57, "tensor": [[2.64, 0, -0.05], [0, 2.32, 0], [0.06, 0, 2.74]]}, {"site": "Ta", "mean": 5.33, "tensor": [[6.39, 0, -0.32], [0, 5.07, 0], [-0.28, 0, 4.54]]}, {"site": "O1", "mean": -2.7, "tensor": [[-5.87, 0, 1.51], [0, -0.92, 0], [1.67, 0, -1.32]]}, {"site": "O2", "mean": -2.31, "tensor": [[-2.67, 0, -0.75], [0, -1.32, 0], [-0.67, 0, -2.94]]}, {"site": "O3", "mean": -2.12, "tensor": [[-1.71, 0.2, 0.18], [0.2, -2.8, 1.36], [0.03, 1.23, -1.84]]}]}, "ground_state": {"method": "r²SCAN+U", "program": "dft", "energy_above_hull_meV_per_atom": 107, "magnetic_order": "antiferromagnetic"}, "notes_on_the_results": {"notes": ["The structure's stability wasn't tested in HSE06. In r²SCAN+U a vibration at Γ is imaginary, at 78i cm⁻¹."]}, "run_times": {"this_property": ["HSE06 single point (22 atoms, 12 k-points, spin-polarised): 2.4 min on 16 vCPUs (Intel Xeon).", "HSE06 DFPT permittivity and Born charges with their ground state (22 atoms, 12 k-points, further k-points of its own for the field's response, spin-polarised): 6.5 min on 32 vCPUs (Intel Xeon).", "Together these used 4.1 vCPU-hours."]}}